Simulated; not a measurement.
{"formula": "BaAl2S4", "space_group": "P4/nbm", "property": "spin–orbit splittings at the band edges", "method": {"name": "r²SCAN with spin–orbit coupling", "program": "dft", "known_error": "In our tests on 11 semiconductors with no atom heavier than tellurium, r²SCAN's split-off energies were typically 5% under the measured ones (in Carrier and Wei, arXiv:cond-mat/0403409), while its gaps are usually too narrow, and its spin splittings have had only one test against measurement (Sakano et al., arXiv:1205.3005)."}, "notes": ["The bands, and so the gap, were made self-consistent with spin–orbit coupling, with no atom moved.", "The crystal has an inversion, which with time reversal keeps every level twofold, so no band's spins are split.", "The remaining notes are on the crystal's structure and ground state.", "The gap in r²SCAN+rVV10 is typically 20 to 30% too narrow, by our tests."], "caution": "The crystal's structure or ground state is in some doubt; see the notes after the results.", "values": {"r²SCAN_gap_without_the_coupling_eV": 4.36, "r²SCAN_gap_with_the_coupling_eV": 4.32, "valence_top_at": "Γ", "conduction_bottom_at": "Γ", "valence_spin_splitting_meV": 0, "valence_spin_splitting_coefficient_α_eV_Å": 0, "conduction_spin_splitting_meV": 0, "conduction_spin_splitting_coefficient_α_eV_Å": 0}, "measured": ["Measured on BaAl2S4 (cubic, Pa-3): band gap 4.1 eV."], "structure": {"origin_choice": 2, "cell": {"a": 7.74, "c": 5.894}, "sites": [["Ba", "2a", 0.25, 0.25, 0], ["Al", "2c", 0.75, 0.25, 0], ["Al", "2d", 0.75, 0.25, 0.5], ["S", "8m", 0.0934, 0.9066, 0.2491]], "relaxed_in": "r²SCAN+rVV10", "starting_structure": "a calculated one from the Open Quantum Materials Database"}, "ground_state": {"method": "r²SCAN+rVV10", "program": "dft", "energy_above_hull_meV_per_atom": 6, "magnetic_order": "none"}, "notes_on_the_results": {"notes": ["Without the coupling, neither edge is a threefold level that lies clear of the other bands, so no split-off energy is given.", "The remaining notes are on the crystal's structure and ground state.", "The crystal lies 6 meV per atom above another structure of this formula, one from OQMD in space group Fddd."]}, "run_times": {"this_property": ["r²SCAN single point, 2 runs (14 atoms): 7 s (36 k-points) and 13 s (175 k-points) on 4 vCPUs (AMD EPYC).", "r²SCAN single point with band energies, 2 runs (14 atoms, 36 k-points): 9 s (bands at 3 k-points) and 13 s (bands at 35 k-points) on 4 vCPUs (AMD EPYC).", "r²SCAN+SOC single point with band energies (14 atoms, 36 k-points, with a search for the band edges over many further k-points): 12 s on 16 vCPUs (AMD EPYC).", "Together these used 6.0 vCPU-minutes."]}}